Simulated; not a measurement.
{"subject": "Diffusion of one Mo adatom at a close-packed step of Au(100)", "series": ["Adatoms at a close-packed step of Au(100), in which the adatom changes", "Mo adatoms at a close-packed step of metals' fcc (100) faces, in which the substrate's metal changes"], "substrate": "The cell has Au₈₀ and one adatom, in 11.60 × 13.29 Å at 84°, and is 24.1 Å high. It was cut from the fcc crystal (a = 4.101 Å in r²SCAN+rVV10), with close-packed rows along x, and its lowest 40 atoms are held. The slab is the vicinal (9 1 1) face, whose straight steps have no kinks and lie only four or five rows apart. The clean slab was relaxed in each semilocal method, also from one random shake, which found nothing lower by over 0.02 eV. No other reconstruction was tried, whatever the real face does.", "method": {"r²SCAN+rVV10": "Plane-wave PAW in the DFT code, with a cutoff of 450 eV (the middle of a smooth one), 3 × 3 k-points centred on Γ, Gaussian smearing of 0.15 eV extrapolated to zero, and a dipole correction. Spin is collinear, with a free moment. Each site and saddle is converged to 0.03 eV/Å on DFT's own forces, and each saddle's DFT curvature along its path is negative or nearly zero, unless a doubt says otherwise. Forces had an SCF tolerance of 1e-6 eV an atom, which is looser than the default. Each energy had the default, and the program's search for lower electronic states.", "PBEsol": "Converged in the same way at its own lattice constant (-0.4%), with a cutoff of 420 eV. Its points began at r²SCAN+rVV10's, and it had no search of its own for other sites or paths.", "RPBE": "Converged in the same way at its own lattice constant (+2.4%), with a cutoff of 420 eV. Its points began at r²SCAN+rVV10's, and it had no search of its own for other sites or paths.", "search": "The learned potential PET-MAD-S v1.6.0 and then PET-OMat-S v1.0.0, corrected to this case's 15 r²SCAN+rVV10 points, proposed the structures. From 18 unlike places it found 2 sites and traced 3 paths between sites. Exchange with the surface's atoms isn't covered. Every energy here is DFT's, but which sites a saddle joins, and the stability of each point in other directions, rest on that corrected potential.", "left_out": "The energies have no zero-point or thermal part, and no spin–orbit coupling. The cell is neutral, and the surface has no defects but those named."}, "known_errors": ["Against 5 measured barriers along steps, r²SCAN+rVV10's median error is 35% (0.27 eV), and against 10 measured Ehrlich–Schwoebel barriers it is 0.15 eV (120% of their mean size), with 0.68 eV the worst. PBEsol's are 39% and 136%, and RPBE's 30% and 98%. Always guessing the median measured value would err by 18% and 0.05 eV (44%), so both miss our marks. It was noticed afterwards that one measured descent probably counts from a trap at the step's brink. Counted so, r²SCAN+rVV10's median error falls to 0.10 eV (85%), which still misses. Real steps have kinks, at which descent can be easier. On flat faces, mostly of metals, r²SCAN+rVV10's barriers have a median error of 26% against 87 measurements, which misses our mark of 20%.", "Against 26 measured adsorption energies of metal atoms, nearly all on metals, r²SCAN+rVV10's median error is 26% (0.53 eV; always guessing the measured median gives 15%), and it binds too strongly in 21. That misses our mark of 10%.", "A harder search from other starts, begun on another potential, was made for 7 random cases of this sort (1 slower one had not ended, and may do worse). It changed none of 27 barriers by over 0.03 eV, and 1 more had a value in only one of the searches. Rearranged structures are only met by chance, and it met one over 0.1 eV below the usual search's lowest in none of those cases.", "In 4 random cases at steps, one more layer with a finer k-mesh and more vacuum changed barriers by a mean of 0.02 eV (4% of their mean size) and at most 0.05 eV, and adsorption energies by a mean of 0.01 eV (1% or less of their mean size) and at most 0.01 eV. It changed one case's Ehrlich–Schwoebel barriers by more, from +0.09 to -0.06 eV by a hop, and from -0.07 to -0.16 by exchange. Wider terraces weren't tried. "], "meanings": "An adsorption energy is from the clean slab and the free atom, and is negative where the atom binds. The terrace's hop runs along the step, between the first and second rows behind the edge's own. A barrier for descending counts from the lowest site at the brink, or from the terrace's if the brink has none. An Ehrlich–Schwoebel barrier is the descent's saddle less that of the terrace's hop. In an exchange the adatom takes the place of an atom of the edge, and pushes it out to the step's foot. Exchange on the terrace and along the foot isn't covered, though on some (100) faces it is the terrace's easier move.", "doubts": ["Some of these results are doubtful; see the notes after them."], "energies_eV": {"barrier for hopping along the step's foot": {"r²SCAN+rVV10": 0.454, "PBEsol": 0.605, "RPBE": 0.44}, "adsorption energy at the step's foot": {"r²SCAN+rVV10": -3.446, "PBEsol": -4.006, "RPBE": -2.821}}, "not_found": ["r²SCAN+rVV10 has no barrier for hopping on the terrace, as its search found no stable site or no path for that.", "r²SCAN+rVV10 has no barrier for descending by a hop, as its search found no stable site or no path for that.", "The adsorption energy in the rearranged structure isn't given in r²SCAN+rVV10, as a structure that it uses has a whole endless row of the surface slid along, which only so small a cell allows."], "agreement_between_methods": ["The barrier for hopping along the step's foot spans 0.165 eV among these 3 methods, or 33% of their mean size.", "The adsorption energy at the step's foot spans 1.185 eV among these 3 methods, or 35% of their mean size.", "They agree on the sign of each energy that more than one of them gives."], "rates_per_second": {"about": "At 25, 100, 250 and 400 °C, for crossing one copy of that saddle from the site that its barrier counts from, by transition-state theory with no tunnelling or recrossing. Every method takes r²SCAN+rVV10's prefactors, which treat the adatom alone, on a held slab, as a quantum harmonic oscillator. The prefactors haven't been checked against measurements, and an error of 0.1 eV in a barrier changes a rate 49-fold at 25 °C and 5.6-fold at 400 °C.", "hopping along the step's foot": {"prefactor": "3.5e12, 3.5e12, 3.5e12, 3.5e12 (from vibrations of 3.3, 3.6 and 3.8 THz at the site, and 3.1 and 4.2 THz across the saddle)", "r²SCAN+rVV10": "7.4e4, 2.6e6, 1.5e8, 1.4e9", "PBEsol": "2.1e2, 2.4e4, 5.2e6, 1.0e8", "RPBE": "1.3e5, 4.0e6, 2.0e8, 1.8e9", "fastest_over_slowest": "6.2e2, 1.7e2, 39, 17"}}, "sites_and_saddles_in_r²SCAN+rVV10": {"site at the step's foot": {"nearest_neighbours_A": "2 Au at 2.74, 1 Au at 2.77, 1 Au at 2.78, 1 Au at 2.85", "distance_beyond_the_edge's_row_A": 2.97, "height_over_the_edge's_row_A": -0.05, "most_displaced_atom_of_the_slab": "Au, by 0.21 Å", "adatom's_Bader_charge_e": 0.83, "adatom's_Hirshfeld_moment_muB": 3.7, "cell's_moment_muB": 4.27, "change_in_the_work_function_eV": -0.26, "atoms_around_the_adatom_A": "Mo 0.00 0.00 0.00; Au 1.58 -1.03 -1.99; Au -1.59 -1.03 -1.99; Au 1.49 1.84 -1.45; Au -1.50 1.83 -1.45; Au 0.00 -2.82 -0.37; Au 0.00 0.61 -3.79; Au 2.91 -2.95 -0.38; Au -2.92 -2.95 -0.39"}, "saddle along the step's foot": {"nearest_neighbours_A": "1 Au at 2.65, 1 Au at 2.81, 1 Au at 2.88, 1 Au at 2.89", "distance_beyond_the_edge's_row_A": 2.58, "height_over_the_edge's_row_A": 0.32, "most_displaced_atom_of_the_slab": "Au, by 0.43 Å", "adatom's_Bader_charge_e": 0.77, "adatom's_Hirshfeld_moment_muB": 4.0, "cell's_moment_muB": 4.5, "change_in_the_work_function_eV": -0.33, "adatom's_rough_share_of_the_motion_along_the_path": 0.76, "atoms_around_the_adatom_A": "Mo 0.00 0.00 0.00; Au 0.00 -0.66 -2.57; Au 0.00 2.22 -1.72; Au 1.44 -2.41 -0.65; Au -1.44 -2.41 -0.65; Au 2.90 -0.47 -2.08; Au -2.90 -0.48 -2.09; Au 2.87 2.29 -1.82; Au -2.88 2.29 -1.81"}, "rearranged structure": {"nearest_neighbours_A": "1 Au at 2.70, 3 Au at 2.71, 1 Au at 2.76, 1 Au at 2.78, 1 Au at 2.85, 1 Au at 2.87", "distance_beyond_the_edge's_row_A": 3.18, "height_over_the_edge's_row_A": -1.52, "most_displaced_atom_of_the_slab": "Au, by 1.94 Å, with its neighbours 1 Au at 2.69, 1 Mo at 2.71, 1 Au at 2.72, 1 Au at 2.76, 1 Au at 2.83, 1 Au at 2.91, 1 Au at 2.92 Å", "adatom's_Bader_charge_e": 1.09, "adatom's_Hirshfeld_moment_muB": 2.48, "cell's_moment_muB": 3.22, "change_in_the_work_function_eV": 0.02, "atoms_around_the_adatom_A": "Mo 0.00 0.00 0.00; Au -1.38 -2.31 0.09; Au -1.43 2.14 0.84; Au 1.40 2.15 0.86; Au 1.41 -2.32 0.03; Au 1.44 0.18 -2.35; Au -1.47 0.18 -2.35; Au 2.84 -0.04 0.24; Au -2.86 -0.05 0.22; Au 1.44 2.99 -1.94; Au -1.47 2.99 -1.94; Au -1.46 -2.62 -2.85; Au 1.44 -2.63 -2.87"}}, "clean_surface": {"work_function_eV": {"r²SCAN+rVV10": 5.13, "PBEsol": 5.18, "RPBE": 4.89}}, "free_atom": {"moment_muB": {"r²SCAN+rVV10": 6.0, "PBEsol": 6.0, "RPBE": 6.0}}, "notes_on_the_results": {"doubts": ["The search met a structure in which the atom has gone beneath the surface, or displaced or reacted with its atoms, and which is 0.56 eV lower in r²SCAN+rVV10. So any barriers are those of a metastable adatom, and the barrier to that structure, which wasn't calculated, may be lower.", "At the rearranged structure an atom far from the adatom has moved by 1.5 Å, so its energy probably depends on the cell's size."]}, "run_times": ["r²SCAN+rVV10 relaxation of a bulk metal in the DFT code (1 atoms): 8 s on 8 vCPUs (AMD EPYC).", "r²SCAN+rVV10 relaxation of a clean slab (80 atoms): 1,035 s on 16 vCPUs (AMD EPYC 9755).", "search for sites and paths on the learned potential PET-MAD-S v1.6.0 (81 atoms): 477 s on 8 vCPUs (AMD EPYC).", "r²SCAN+rVV10 single points that steer the search in the DFT code, 6 runs (81 atoms): 15 to 24 s each on one H100.", "search for sites and paths on the learned potential PET-OMat-S v1.0.0, corrected to the DFT points so far, 3 runs (81 atoms): 103 to 223 s each on 8 vCPUs (AMD EPYC).", "r²SCAN+rVV10 points that settle a minimum, and its search for lower states, in the DFT code, 2 runs (81 atoms): 33 to 39 s each on one H100.", "r²SCAN+rVV10 points that settle a saddle, and its search for lower states, in the DFT code (81 atoms): 52 s on one H100.", "r²SCAN+rVV10 single point of a clean slab, with the search for lower states, in the DFT code (80 atoms): 721 s on 16 vCPUs (AMD EPYC).", "r²SCAN+rVV10 states of a free atom in the DFT code (1 atoms): 25 s on 8 vCPUs (AMD EPYC).", "r²SCAN+rVV10 single points for the adatom's vibrations in the DFT code, 2 runs (81 atoms): 45 s each on one H100.", "PBEsol relaxation of a bulk metal in the DFT code (1 atoms): 7 s on 8 vCPUs (AMD EPYC).", "PBEsol relaxation of a clean slab, 2 runs (80 atoms): 87 to 817 s each on 16 vCPUs (Intel Xeon 6975P-C, Intel Xeon Platinum 8488C).", "PBEsol single point of a clean slab, with the search for lower states, in the DFT code (80 atoms): 424 s on 16 vCPUs (Intel Xeon 6975P-C).", "PBEsol states of a free atom in the DFT code (1 atoms): 10 s on 8 vCPUs (AMD EPYC).", "PBEsol points that settle a minimum, and its search for lower states, in the DFT code (81 atoms): 47 s on one H100.", "PBEsol points that settle a saddle, and its search for lower states, in the DFT code (81 atoms): 38 s on one H100.", "RPBE relaxation of a bulk metal in the DFT code (1 atoms): 7 s on 8 vCPUs (AMD EPYC).", "RPBE relaxation of a clean slab, 2 runs (80 atoms): 122 to 603 s each on 16 vCPUs (AMD EPYC 9755).", "RPBE single point of a clean slab, with the search for lower states, in the DFT code (80 atoms): 672 s on 16 vCPUs (AMD EPYC 9755).", "RPBE states of a free atom in the DFT code (1 atoms): 9 s on 8 vCPUs (AMD EPYC).", "RPBE points that settle a minimum, and its search for lower states, in the DFT code (81 atoms): 33 s on one H100.", "RPBE points that settle a saddle, and its search for lower states, in the DFT code (81 atoms): 52 s on one H100."]}